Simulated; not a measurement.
{"series": "Core levels after adsorption of ammonia and the primary amines, RNH2, on bare monoclinic HfO₂(-111)", "what_changes": "the group R", "about": "These values are gathered from the members' own records, and the series may have further members that aren't given here. A pair of members is compared in the methods that have both. The methods disagree on it if two put it in opposite orders, each by more than any stated margin, and it's otherwise too close to tell if one is within that margin. Signs are counted likewise. A percentage is null where the mean size is within the margin. Agreement between methods doesn't show that they're right.", "quantities": [{"quantity": "N 1s binding energy from the clean face's vacuum level, in eV", "methods_and_checks": ["Plane-wave PAW DFT in VASP 6.6.1, as the difference of total energies with and without a core hole, corrected on a surface for the hole's periodic images. Each functional takes the same structure, which r²SCAN+rVV10 in our DFT code relaxed, mostly from a learned potential's proposal. Each element's binding energies are tied to one measured line, so the functionals' agreement on their size shows little, and it's their changes between members that test them. The runs have a frozen core, and on our test molecules r²SCAN's 2p shifts of Al, Si, P and S were on average 6 to 7% larger than all-electron PySCF's, by up to 0.6 eV, and some metals' were off by as large a share or more. A small shift whose initial- and final-state parts nearly cancel can be off by a larger one. A member with unlike atoms of an element gives the sort that its note names. Unless the quantity names an element, that atom can be of another element from one member to the next, as the one that binds comes first. Outside metals each face has its own zero, its vacuum level, so a change of binding energy between faces includes that of their potentials, and spectra wouldn't show it as it stands. Members can differ in their site and coverage, and their own records have the known errors."], "members": [{"member": "NH3", "note": "1s of N in NH3, bonded to 3 H, and to Hf of the surface; its sort is unchecked against measurements", "r²SCAN": 405.69, "HSE06": 405.74, "PBEsol": 405.62}, {"member": "aniline", "note": "1s of N in aniline, bonded to 2 H and C, and to Hf of the surface; its sort is unchecked against measurements", "r²SCAN": 405.42, "HSE06": 405.47, "PBEsol": 405.4}], "agreement": {"margin": 0.1, "all methods": {"on_each_member's_sign": {"agree": 2, "disagree": 0}, "on_each_pair's_order": {"agree": 1, "disagree": 0}}, "HSE06 against r²SCAN": {"on_each_member's_sign": {"agree": 2, "disagree": 0}, "on_each_pair's_order": {"agree": 1, "disagree": 0}, "mean_difference": 0.05, "mean_absolute_difference_as_percent_of_the_mean_size": 0.0, "mean_absolute_difference_in_changes_between_members_as_percent_of_their_mean_size": 0.0}, "PBEsol against r²SCAN": {"on_each_member's_sign": {"agree": 2, "disagree": 0}, "on_each_pair's_order": {"agree": 1, "disagree": 0}, "mean_difference": -0.045, "mean_absolute_difference_as_percent_of_the_mean_size": 0.0, "mean_absolute_difference_in_changes_between_members_as_percent_of_their_mean_size": 18.5}}}, {"quantity": "shift of the named atom's line from the free molecule's, in eV", "methods_and_checks": ["Plane-wave PAW DFT in VASP 6.6.1, as the difference of total energies with and without a core hole, corrected on a surface for the hole's periodic images. Each functional takes the same structure, which r²SCAN+rVV10 in our DFT code relaxed, mostly from a learned potential's proposal. Each element's binding energies are tied to one measured line, so the functionals' agreement on their size shows little, and it's their changes between members that test them. The runs have a frozen core, and on our test molecules r²SCAN's 2p shifts of Al, Si, P and S were on average 6 to 7% larger than all-electron PySCF's, by up to 0.6 eV, and some metals' were off by as large a share or more. A small shift whose initial- and final-state parts nearly cancel can be off by a larger one. A member with unlike atoms of an element gives the sort that its note names. Unless the quantity names an element, that atom can be of another element from one member to the next, as the one that binds comes first. Outside metals each face has its own zero, its vacuum level, so a change of binding energy between faces includes that of their potentials, and spectra wouldn't show it as it stands. Members can differ in their site and coverage, and their own records have the known errors."], "members": [{"member": "NH3", "note": "1s of N in NH3, bonded to 3 H, and to Hf of the surface; counted from free NH3's N bonded to 3 H; its sort is unchecked against measurements", "r²SCAN": 0.17, "HSE06": 0.22, "PBEsol": 0.1}, {"member": "aniline", "note": "1s of N in aniline, bonded to 2 H and C, and to Hf of the surface; counted from free aniline's N bonded to 2 H and C; its sort is unchecked against measurements", "r²SCAN": 0.14, "HSE06": 0.19, "PBEsol": 0.09}], "agreement": {"margin": 0.1, "all methods": {"on_each_member's_sign": {"agree": 0, "disagree": 0, "too_close_to_tell": 2}, "on_each_pair's_order": {"agree": 0, "disagree": 0, "too_close_to_tell": 1}}, "HSE06 against r²SCAN": {"on_each_member's_sign": {"agree": 2, "disagree": 0}, "on_each_pair's_order": {"agree": 0, "disagree": 0, "too_close_to_tell": 1}, "mean_difference": 0.05, "mean_absolute_difference_as_percent_of_the_mean_size": 32.3, "mean_absolute_difference_in_changes_between_members_as_percent_of_their_mean_size": null}, "PBEsol against r²SCAN": {"on_each_member's_sign": {"agree": 0, "disagree": 0, "too_close_to_tell": 2}, "on_each_pair's_order": {"agree": 0, "disagree": 0, "too_close_to_tell": 1}, "mean_difference": -0.06, "mean_absolute_difference_as_percent_of_the_mean_size": 38.7, "mean_absolute_difference_in_changes_between_members_as_percent_of_their_mean_size": null}}}, {"quantity": "shift from the substrate's own line, of a surface atom that the species has changed, in eV", "methods_and_checks": ["Plane-wave PAW DFT in VASP 6.6.1, as the difference of total energies with and without a core hole, corrected on a surface for the hole's periodic images. Each functional takes the same structure, which r²SCAN+rVV10 in our DFT code relaxed, mostly from a learned potential's proposal. Each element's binding energies are tied to one measured line, so the functionals' agreement on their size shows little, and it's their changes between members that test them. The runs have a frozen core, and on our test molecules r²SCAN's 2p shifts of Al, Si, P and S were on average 6 to 7% larger than all-electron PySCF's, by up to 0.6 eV, and some metals' were off by as large a share or more. A small shift whose initial- and final-state parts nearly cancel can be off by a larger one. A member with unlike atoms of an element gives the sort that its note names. Unless the quantity names an element, that atom can be of another element from one member to the next, as the one that binds comes first. Outside metals each face has its own zero, its vacuum level, so a change of binding energy between faces includes that of their potentials, and spectra wouldn't show it as it stands. Members can differ in their site and coverage, and their own records have the known errors."], "members": [{"member": "NH3", "note": "4f7/2 of surface Hf bonded to 6 O, and to N of the species; its sort is unchecked against measurements", "r²SCAN": 0.24, "HSE06": 0.26, "PBEsol": 0.23}, {"member": "aniline", "note": "4f7/2 of surface Hf bonded to 6 O, and to N of the species; its sort is unchecked against measurements", "r²SCAN": 0.16, "HSE06": 0.18, "PBEsol": 0.14}], "agreement": {"margin": 0.1, "all methods": {"on_each_member's_sign": {"agree": 2, "disagree": 0}, "on_each_pair's_order": {"agree": 0, "disagree": 0, "too_close_to_tell": 1}}, "HSE06 against r²SCAN": {"on_each_member's_sign": {"agree": 2, "disagree": 0}, "on_each_pair's_order": {"agree": 0, "disagree": 0, "too_close_to_tell": 1}, "mean_difference": 0.02, "mean_absolute_difference_as_percent_of_the_mean_size": 10.0, "mean_absolute_difference_in_changes_between_members_as_percent_of_their_mean_size": null}, "PBEsol against r²SCAN": {"on_each_member's_sign": {"agree": 2, "disagree": 0}, "on_each_pair's_order": {"agree": 0, "disagree": 0, "too_close_to_tell": 1}, "mean_difference": -0.015, "mean_absolute_difference_as_percent_of_the_mean_size": 7.5, "mean_absolute_difference_in_changes_between_members_as_percent_of_their_mean_size": null}}}]}